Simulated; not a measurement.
{"formula": "Sc12In3Sn", "space_group": "P4/mmm", "property": "Bader charges", "method": {"name": "r²SCAN, with Bader's analysis of the density", "program": "our DFT code", "known_error": "In our tests on over 100 crystals, our DFT code's and VASP's mean charges of an element differed by 0.01 e in the median, and by about 0.3 e at most, in perchlorates, where our DFT code's match a calculation with all the electrons."}, "notes": ["Sites are numbered by element in the order of the structure's list, and are given only where an element's atoms differ by 0.05 e or more.", "A Bader charge is not an oxidation state: in a salt it's usually smaller, and in an alloy it also counts how the atoms share the space.", "Our own script averages the atoms' charges, and gives any maximum of the density on a bond between two like atoms of a non-metal or metalloid to those atoms.", "Electrons between the atoms, as in an electride, count as an atom's unless the density has a maximum there.", "The values leave out spin–orbit coupling.", "The remaining notes are on the crystal's structure and ground state.", "r²SCAN can give a metal moments that are too large, or that the real one lacks, and can choose the wrong order."], "structure": {"cell": {"a": 4.522, "c": 18.099}, "sites": [["Sc", "1a", 0, 0, 0], ["Sc", "1b", 0, 0, 0.5], ["Sc", "2g", 0, 0, 0.2503], ["Sc", "4i", 0, 0.5, 0.125], ["Sc", "4i", 0, 0.5, 0.3749], ["In", "1c", 0.5, 0.5, 0], ["In", "2h", 0.5, 0.5, 0.25], ["Sn", "1d", 0.5, 0.5, 0.5]], "relaxed_in": "r²SCAN", "starting_structure": "a calculated one from the Alexandria database"}, "values": {"mean_charges_e": {"Sc": 0.86, "In": -2.44, "Sn": -2.41}, "charges_of_unlike_sites_e": {"Sc1": 0.92, "Sc2": 0.5, "Sc3": 0.92, "Sc4": 0.91, "Sc5": 0.86}, "mean_basin_volumes_Å3": {"Sc": 16.9, "In": 40.3, "Sn": 41.0}, "electrons_outside_the_atoms_per_formula_unit": 0.62}, "ground_state": {"method": "r²SCAN", "program": "our DFT code", "energy_above_hull_meV_per_atom": 16, "magnetic_order": "ferromagnetic"}, "notes_on_the_results": {"notes": ["The density has maxima away from the nuclei, whose 0.62 electrons per formula unit belong to no atom."]}, "run_times": {"this_property": ["Our DFT code, r²SCAN single point with Bader charges (16 atoms, 576 k-points, spin-polarised): 99 s on 16 vCPUs (AMD EPYC)."]}}